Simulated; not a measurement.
{"material": "amorphous Fe₆₈B₁₆Ni₁₄Si₂", "nominal_atomic_percent": {"B": 16.0, "Fe": 68.0, "Ni": 14.0, "Si": 2.0}, "how_its_cells_were_made": "The learned potential PET-OMat-S 1.0 cooled 4 melts of about 100 atoms (starting temperature 2600 to 2700 K) at 72 to 73 K/ps, with its pressure corrected to DFT's, to 45% of their starting temperature, and then to 300 K in a few ps. VASP, in r²SCAN at one k-point, with collinear spin from a ferromagnetic start, then relaxed each glass's atoms and volume at 0 K. So fast a quench leaves more disorder than a real glass has, and the composition may really crystallise or unmix.", "cell": "Number 4 of 4. One cell's values scatter about the glass's.", "atoms_in_the_cell": {"B": 16, "Fe": 68, "Ni": 14, "Si": 2}, "structure": {"method": "A learned potential's quench, relaxed in r²SCAN by VASP.", "cubic_cell_side_angstrom": 10.248, "positions_angstrom": {"B": [[2.89, 0.73, 9.19], [10.14, 8.8, 7.85], [4.49, 5.09, 8.51], [9.19, 6.05, 6.5], [1.01, 5.86, 9.05], [8.1, 5.58, 9.59], [0.11, 3.18, 8.15], [0.98, 1.8, 5.61], [1.59, 3.51, 0.76], [3.92, 2.04, 2.33], [0.23, 6.45, 2.49], [9.72, 0.8, 10.18], [6.35, 3.52, 5.3], [7.21, 9.81, 2.37], [8.29, 0.78, 6.68], [5.01, 7.1, 1.3]], "Fe": [[8.15, 4.02, 1.13], [1.22, 7.88, 9.2], [6.77, 6.01, 1.11], [2.66, 2.66, 4.3], [10.16, 4.34, 9.84], [4.73, 6.75, 7.06], [4.15, 5.18, 0.39], [4.1, 0.69, 7.52], [8.54, 4.4, 7.9], [5.83, 8.76, 7.95], [2.03, 8.66, 4.83], [2.17, 6.95, 2.97], [8.65, 2.38, 9.27], [7.21, 6.55, 7.37], [0.7, 4.98, 7.12], [6.44, 7.68, 3.1], [5.85, 4.57, 6.97], [5.84, 8.89, 0.84], [3.59, 8.82, 8.87], [6.32, 5.87, 4.92], [6.86, 2.47, 7.35], [8.52, 5.85, 2.97], [8.28, 4.47, 5.51], [3.07, 4.02, 2.31], [6.87, 4.12, 3.34], [1.38, 10.1, 0.15], [9.64, 10.21, 1.98], [3.65, 0.43, 3.62], [0.67, 4.42, 2.46], [5.41, 2.15, 3.84], [1.1, 2.04, 9.56], [10.14, 8.28, 3.71], [8.28, 7.23, 5.01], [3.26, 4.63, 6.8], [2.96, 6.41, 8.8], [5.13, 0.5, 9.59], [3.11, 7.79, 0.79], [0.14, 5.95, 4.58], [9.51, 2.44, 6.49], [1.78, 9.75, 7.62], [9.43, 9.04, 9.79], [7.26, 0.29, 8.5], [4.1, 9.09, 6.04], [10.17, 10.13, 5.81], [9.47, 6.76, 8.42], [0.24, 1.25, 3.79], [3.43, 2.37, 0.25], [9.43, 6.39, 0.63], [0.6, 8.09, 1.32], [4.53, 4.33, 4.57], [5.9, 9.98, 3.91], [7.52, 7.79, 9.61], [7.67, 1.96, 4.96], [6.29, 0.27, 6.19], [1.69, 5.79, 0.79], [1.87, 1.75, 2.03], [4.66, 5.81, 2.76], [2.36, 7.2, 6.7], [4.58, 2.43, 6.07], [2.4, 5.27, 4.64], [1.8, 9.55, 2.63], [6.36, 4.54, 9.36], [1.95, 2.49, 7.28], [5.46, 3.51, 1.58], [7.73, 0.31, 0.49], [8.23, 8.87, 6.97], [7.68, 1.71, 2.55], [9.91, 2.33, 1.3]], "Ni": [[4.06, 6.99, 4.78], [2.31, 4.15, 9.12], [8.26, 9.78, 4.19], [6.46, 2.31, 10.05], [0.14, 7.71, 6.25], [3.54, 10.2, 1.05], [4.14, 8.46, 2.83], [4.52, 3.04, 8.48], [2.52, 0.65, 5.65], [5.26, 6.93, 9.47], [9.77, 0.53, 8.14], [0.58, 3.65, 4.95], [8.3, 8.22, 1.72], [5.58, 0.95, 1.74]], "Si": [[9.12, 3.37, 3.47], [6.24, 8.18, 5.59]]}}, "density": {"method": "The volume that VASP's r²SCAN gave after the learned potential's quench.", "known_error": "Against 31 measured amorphous metals it was 3% high on average, and its root-mean-square error in a change was 9%.", "g_per_cm3": 7.48}}